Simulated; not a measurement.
{"formula": "Sc6NpO12", "space_group": "R-3", "property": "orbital make-up of the electronic states", "method": {"name": "r²SCAN+U (U = 1 eV on Np), with Löwdin's projections of the states", "program": "dft", "known_error": "We haven't tested it with a U on an f shell, and without a U another choice of orbitals often changes a share by 10 to 60% of itself, and typically moves a centre by 0.1 eV, or by 0.3 for an early metal's d and 0.7 for a metal's p."}, "notes": ["The DFT code projects the states on free atoms' orbitals, made orthogonal by Löwdin's method, and our own script averages over energy, so counts and shares are approximate.", "A shell's centre is the mean energy of the middle 80% of its filled states, over all its element's atoms, and its marks are the means around their 10% and 90% points. Its count includes its share of the bonds, so a formally empty shell has one too.", "What a shell has below the lowest energy that is counted, as in the 2s bands of N, O and F, is left out, so its count can be short.", "Energies are from the valence-band top, and states are counted down to −12 eV. A shell may have gaps between its marks, so its centre is a mean and needn't be a level. Weight in a distant band can pull a mark far out, and the centre too.", "The U lowers the filled states of the shell that it acts on and raises the empty ones, so these figures depend on its size.", "In reality the 5f states of Np are much changed by spin–orbit coupling and by correlation, which are left out, so their figures are only a rough guide.", "The shares of the highest filled and the lowest empty state are means over any states that are degenerate with them. Those within 0.3 eV can differ, since a flatter band nearby can outweigh that state.", "The rest of the states lies in shells that aren't named, such as most elements' outer s, or in no orbital, as between the atoms. Most metals' empty p shells aren't projected on, so their neighbours' counts and shares take in part of that weight.", "The d shells of Sc and Np are wide enough to take in part of the neighbours' states, so their weight in the filled states can be too high.", "The remaining notes are on the crystal's structure and ground state.", "The ground state's moments on neptunium are the spins alone, without the orbital moments that spin–orbit coupling brings. The real moments on neptunium, and their order, may be quite different, or they may vanish.", "With spin–orbit coupling a gap in r²SCAN+U is usually too narrow, so it needn't be nearer the real one than the gap without.", "r²SCAN+U can choose the wrong magnetic order, or give one to a crystal that really has none."], "caution": "The crystal's structure or ground state is in some doubt; see the notes after the results.", "values": {"filled_shells": {"Sc 3d": {"electrons_per_atom": 1.2, "centre_eV": -2.41, "lower_mark_eV": -3.7, "upper_mark_eV": -0.9}, "Np 6d": {"electrons_per_atom": 1.7, "centre_eV": -3.5, "lower_mark_eV": -4.1, "upper_mark_eV": -1.8}, "Np 5f": {"electrons_per_atom": 3.5, "centre_eV": -1.36, "lower_mark_eV": -3.0, "upper_mark_eV": -0.1}, "O 2p": {"electrons_per_atom": 4.8, "centre_eV": -2.01, "lower_mark_eV": -3.7, "upper_mark_eV": -0.5}}, "shares_within_0.3_eV_of_the_valence_band_top_percent": {"O 2p": 72, "Np 5f": 22, "Sc 3d": 2, "the rest": 4}, "shares_within_0.3_eV_of_the_conduction_band_bottom_percent": {"Np 5f": 86, "O 2p": 9, "Sc 3d": 4, "the rest": 1}, "shares_of_the_highest_filled_state_percent": {"O 2p": 65, "Np 5f": 31, "Sc 3d": 2, "the rest": 2}, "shares_of_the_lowest_empty_state_percent": {"Np 5f": 83, "O 2p": 9, "Sc 3d": 7, "the rest": 1}, "other_spins_edge_below_the_valence_band_top_eV": 0.06, "other_spins_edge_above_the_conduction_band_bottom_eV": 0.12, "top_and_bottom_have_opposite_spins": false}, "structure": {"cell": {"a": 9.407, "c": 8.795}, "sites": [["Sc", "18f", 0.0286, 0.2455, 0.6362], ["Np", "3a", 0, 0, 0], ["O", "18f", 0.0211, 0.1956, 0.8778], ["O", "18f", 0.0227, 0.2137, 0.3925]], "relaxed_in": "r²SCAN+U (U = 1 eV on Np)", "starting_structure": "a calculated one from the Alexandria database"}, "ground_state": {"method": "r²SCAN+U", "program": "dft", "energy_above_hull_meV_per_atom": 0, "magnetic_order": "ferromagnetic", "kind_of_order_is_decided_in_this_method": false}, "notes_on_the_results": {"notes": ["The remaining notes are on the crystal's structure and ground state.", "The magnetic order is undecided, since the lowest states are too close to rank with confidence.", "The gap depends on the order: in r²SCAN+U and on the same k-points, another state, with opposed spins and no net moment, has a gap that is 0.08 eV wider.", "The electrons with a U may settle in several states, and this is the lowest that a search found in this cell."]}, "run_times": {"this_property": ["r²SCAN+U single point with density of states (19 atoms, 5×5×5 k-mesh, 10×10×10 k-mesh for the density of states, spin-polarised): 87 s on 16 vCPUs (Intel Xeon)."]}}